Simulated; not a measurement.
{"formula": "Ca6RhSb2", "space_group": "P-62m", "property": "Bader charges", "method": {"name": "r²SCAN+rVV10, with Bader's analysis of the density", "program": "our DFT code", "known_error": "In our tests on over 100 crystals, our DFT code's and VASP's mean charges of an element differed by 0.01 e in the median, and by about 0.3 e at most, in perchlorates, where our DFT code's match a calculation with all the electrons."}, "notes": ["Sites are numbered by element in the order of the structure's list, and are given only where an element's atoms differ by 0.05 e or more.", "A Bader charge is not an oxidation state: in a salt it's usually smaller, and in an alloy it also counts how the atoms share the space.", "Our own script averages the atoms' charges, and gives any maximum of the density on a bond between two like atoms of a non-metal or metalloid to those atoms.", "Electrons between the atoms, as in an electride, count as an atom's unless the density has a maximum there.", "The values leave out spin–orbit coupling.", "The remaining notes are on the crystal's structure and ground state.", "r²SCAN+rVV10 can give a metal moments that are too large, or that the real one lacks, and can choose the wrong order."], "values": {"mean_charges_e": {"Ca": 1.28, "Rh": -3.24, "Sb": -2.21}, "charges_of_unlike_sites_e": {"Ca1": 1.33, "Ca2": 1.23}, "mean_basin_volumes_Å3": {"Ca": 16.5, "Rh": 55.7, "Sb": 53.3}}, "structure": {"cell": {"a": 8.207, "c": 4.481}, "sites": [["Ca", "3f", 0.406, 0, 0], ["Ca", "3g", 0.7589, 0, 0.5], ["Rh", "1a", 0, 0, 0], ["Sb", "2d", "1/3", "2/3", 0.5]], "relaxed_in": "r²SCAN+rVV10", "starting_structure": "a calculated one from the Alexandria database"}, "ground_state": {"method": "r²SCAN+rVV10", "program": "our DFT code", "energy_above_hull_meV_per_atom": 38, "magnetic_order": "ferromagnetic"}, "run_times": {"this_property": ["Our DFT code, r²SCAN+rVV10 single point with Bader charges (9 atoms, 432 k-points, spin-polarised): 54 s on 16 vCPUs (AMD EPYC)."]}}